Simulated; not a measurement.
{"formula": "V3Ni2Ir3", "space_group": "Immm", "property": "electric field gradients and quadrupole couplings", "method": {"name": "r²SCAN", "program": "our DFT code", "known_error": "These runs use our DFT code's usual PAW data, as the ground state did."}, "notes": ["The gradients are for atoms at rest. Vzz is the tensor's principal value of largest size. A coupling is the size of eQVzz/h, for the isotope's tabulated quadrupole moment Q (Stone, IAEA, INDC(NDS)-0833, 2021). A site's number counts its element's sites in the structure's order.", "Spin–orbit coupling is left out, which can move the gradients at and beside Ir. In our tests it moved some heavy elements' by next to nothing, and Bi's in Bi₂Se₃ by over half.", "The gradients are those of the magnetic state, whose order, uneven filling of the orbitals or slight distortion can give a site a gradient or an asymmetry that the structure's symmetry forbids. Where it makes a site's atoms differ, the largest is given. An NQR line leaves out the hyperfine field of that order, which would split it.", "The remaining notes are on the crystal's structure and ground state.", "r²SCAN can give a metal moments that are too large, or that the real one lacks, and can choose the wrong order."], "caution": "Some of these results are doubtful; see the notes after them.", "values": {"sites": {"V1": {"Vzz_1e21_V_per_m2": -0.27, "asymmetry": 0.74, "isotope": "51V", "quadrupole_coupling_size_MHz": 0.345, "highest_NQR_line_MHz": 0.07}, "V2": {"Vzz_1e21_V_per_m2": 1.54, "asymmetry": 0.07, "isotope": "51V", "quadrupole_coupling_size_MHz": 1.94, "highest_NQR_line_MHz": 0.415}, "Ni": {"Vzz_1e21_V_per_m2": -1.29, "asymmetry": 0.73, "isotope": "61Ni", "quadrupole_coupling_size_MHz": 5.04, "highest_NQR_line_MHz": 2.74}, "Ir1": {"Vzz_1e21_V_per_m2": 7.93, "asymmetry": 0.83, "Vzz_axis": "along a", "isotope": "191Ir", "quadrupole_coupling_size_MHz": 156, "highest_NQR_line_MHz": 86.6}, "Ir2": {"Vzz_1e21_V_per_m2": 12.4, "asymmetry": 0.56, "Vzz_axis": "along a", "isotope": "191Ir", "quadrupole_coupling_size_MHz": 245, "highest_NQR_line_MHz": 129}}}, "structure": {"cell": {"a": 3.589, "b": 3.763, "c": 15.271}, "sites": [["V", "2a", 0, 0, 0], ["V", "4j", 0.5, 0, 0.3667], ["Ni", "4i", 0, 0, 0.2514], ["Ir", "2c", 0.5, 0.5, 0], ["Ir", "4j", 0.5, 0, 0.1289]], "relaxed_in": "r²SCAN", "starting_structure": "a calculated one from the Alexandria database"}, "ground_state": {"method": "r²SCAN", "program": "our DFT code", "energy_above_hull_meV_per_atom": 70, "magnetic_order": "antiferromagnetic", "kind_of_order_is_decided_in_this_method": false}, "notes_on_the_results": {"notes": ["By Löwdin's projections in our DFT code, Ir1's d orbitals hold 7.95 electrons, and dxy + dx²−y² − (dxz + dyz)/2 − dz² is −0.06, with z along the axis of Vzz; Ir2's d orbitals hold 8.00 electrons, and dxy + dx²−y² − (dxz + dyz)/2 − dz² is −0.02, with z along the axis of Vzz. These counts move charge from anions to cations, so they compare only between sites with like neighbours, and to about 0.03 electron. A positive imbalance makes Vzz more positive, but uneven p orbitals, which aren't counted, often outweigh it.", "The gradient at Ir1 and Ir2 is less sure than the known error says.", "The gradient at Ni is less sure than the known error says. In our repeats of gradients over 0.3 × 10²¹ V/m² that passed our other checks, our DFT code's and VASP's sizes differed by over a quarter at 17 of 48 sites of Ni, against 4% of the sites of most other elements.", "At V1, V2 and Ni, a coarser mesh of k-points may change the gradient by up to a quarter, or by 0.04 × 10²¹ V/m² where it is small.", "Where the asymmetry is near 1, Vzz's sign and axis say little.", "The remaining notes are on the crystal's structure and ground state.", "The magnetic order is undecided, since the lowest states are too close to rank with confidence."]}, "run_times": {"this_property": ["Our DFT code, r²SCAN single point with electric field gradients (16 atoms, 864 k-points, spin-polarised): 73 s on 16 vCPUs (Intel Xeon).", "Our DFT code, r²SCAN single point with electric field gradients on a coarser k-mesh as a check (16 atoms, 462 k-points, spin-polarised): 50 s on 16 vCPUs (Intel Xeon).", "Our DFT code, r²SCAN single point (16 atoms, 512 k-points, spin-polarised): 2.7 min on 16 vCPUs (AMD EPYC).", "Together these used 76 vCPU-minutes."]}}